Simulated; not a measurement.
{"formula": "K4P3", "space_group": "Cmcm", "property": "plasma frequency and Fermi velocity", "method": {"name": "r²SCAN+rVV10", "program": "The DFT code and BoltzTraP2 26.3.1", "known_error": "In our tests on 28 metals, its plasma frequencies missed the measured ones by 13% in the median and were mostly too high, most of all in the magnets Fe and FeSn, at 1.7 and 2.6 times the measured."}, "notes": ["BoltzTraP2 interpolated the bands from 258 irreducible k-points. The sums over the Fermi surface are at 300 K, without spin–orbit coupling. The plasma frequency is Drude's, unscreened. All electrons are taken to have one mean free path λ, which isn't calculated. Correlations that make electrons heavier are left out."], "structure": {"cell": {"a": 4.96, "b": 11.22, "c": 14.744}, "sites": [["K", "4a", 0, 0, 0], ["K", "4c", 0, 0.0191, 0.25], ["K", "8f", 0, 0.3077, 0.1102], ["P", "4c", 0, 0.7151, 0.25], ["P", "8f", 0, 0.385, 0.6234]], "relaxed_in": "r²SCAN+rVV10", "starting_structure": "a measured one from the Crystallography Open Database"}, "values": {"plasma_frequency_eV": 1.39, "rms_fermi_velocity_1e5_m_per_s": 2.77, "resistivity_times_mean_free_path_1e-16_ohm_m2": 73.9, "lowest_plasma_frequency_eV": 0.36, "highest_plasma_frequency_eV": 2.25, "resistivity_times_mean_free_path_along_best_axis_1e-16_ohm_m2": 28.7, "resistivity_times_mean_free_path_along_worst_axis_1e-16_ohm_m2": 849}, "ground_state": {"method": "r²SCAN+rVV10", "program": "dft", "energy_above_hull_meV_per_atom": 6, "magnetic_order": "none"}, "notes_on_the_results": {"notes": ["The plasma frequency is 2.25 eV along a, 0.79 along c and 0.36 along b, with a root mean square of 1.39. On their own k-mesh, these sums have 0.28 states per eV and atom at the Fermi level.", "The resistivity times λ is 28.7 × 10⁻¹⁶ Ω m² along a, 219 along c and 849 along b, with a harmonic mean of 73.9."]}, "run_times": {"this_property": ["r²SCAN+rVV10 single point with band energies, 5 runs (14 atoms, 120 k-points): from 10 s (bands at 50 k-points) to 24 s (bands at 258 k-points) on 16 vCPUs (AMD EPYC), summing to 94 s.", "BoltzTraP2, band interpolation and Boltzmann transport, 3 runs (14 atoms, 2 bands): from 2 s (124 irreducible k-points) to 4 s (258 irreducible k-points) on 4 vCPUs (AMD EPYC), summing to 9 s.", "Together these used 26 vCPU-minutes."]}}